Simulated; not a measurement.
{"formula": "Ba2SiTe4", "space_group": "Pnma", "property": "Bader charges", "method": {"name": "r²SCAN+rVV10, with Bader's analysis of the density", "program": "our DFT code", "known_error": "In our tests on over 100 crystals, our DFT code's and VASP's mean charges of an element differed by 0.01 e in the median, and by about 0.3 e at most, in perchlorates, where our DFT code's match a calculation with all the electrons."}, "notes": ["A Bader charge is not an oxidation state: in a salt it's usually smaller, and in an alloy it also counts how the atoms share the space.", "Our own script averages the atoms' charges, and gives any maximum of the density on a bond between two like atoms of a non-metal or metalloid to those atoms.", "The values leave out spin–orbit coupling.", "The remaining notes are on the crystal's structure and ground state.", "Without spin–orbit coupling, a narrow gap in r²SCAN+rVV10 of a compound of Sb, Te, Hg or Tl can be too wide as well as too narrow.", "With spin–orbit coupling a gap in r²SCAN+rVV10 is usually too narrow, so it needn't be nearer the real one than the gap without."], "caution": "The crystal's structure or ground state is in some doubt; see the notes after the results.", "values": {"mean_charges_e": {"Ba": 1.45, "Si": 1.05, "Te": -0.99}, "mean_basin_volumes_Å3": {"Ba": 30.3, "Si": 14.5, "Te": 46.1}}, "structure": {"cell": {"a": 9.889, "b": 7.616, "c": 13.791}, "sites": [["Ba", "4c", 0.0195, 0.25, 0.1585], ["Ba", "4c", 0.3864, 0.25, 0.9263], ["Si", "4c", 0.2734, 0.25, 0.5764], ["Te", "4c", 0.0236, 0.25, 0.9008], ["Te", "4c", 0.1855, 0.25, 0.4063], ["Te", "8d", 0.1726, 0.5178, 0.6488]], "relaxed_in": "r²SCAN+rVV10", "starting_structure": "a calculated one from the Open Quantum Materials Database"}, "ground_state": {"method": "r²SCAN+rVV10", "program": "our DFT code", "energy_above_hull_meV_per_atom": 52, "magnetic_order": "none"}, "notes_on_the_results": {"notes": ["The remaining notes are on the crystal's structure and ground state.", "Another structure of this formula, one from the Materials Project in space group P2_1/m, lies 48 meV per atom below the crystal.", "The ground state's band edges weren't searched for again with spin–orbit coupling, so its gap with that may be too wide."]}, "run_times": {"this_property": ["Our DFT code, r²SCAN+rVV10 single point with Bader charges (28 atoms, 54 k-points): 58 s on 16 vCPUs (Intel Xeon)."]}}